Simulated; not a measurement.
{"series": "Splitting the dimer of M(OiPr)4, in the gas", "what_changes": "the central atom, M", "about": "These values are gathered from the members' own records, and the series may have further members that aren't given here. A pair of members is compared in the methods that have both. The methods disagree on it if two put it in opposite orders, each by more than any stated margin, and it's otherwise too close to tell if one is within that margin. Signs are counted likewise. A percentage is null where the mean size is within the margin. Agreement between methods doesn't show that they're right.", "quantities": [{"quantity": "the reaction's enthalpy at 298 K, in kJ/mol", "methods_and_checks": ["Single points, in Gaussian bases, on PBE0-D3(BJ) structures, with shared vibrational and spin–orbit terms. CCSD(T) is in a triple-zeta basis, with MP2's correction to quadruple zeta. A member may never have been made. The check that follows covers only the members that are marked as within it. On 20 measured enthalpies of splitting dimers (halides of Li, Na, K, Al, Ga, In, Sn and Fe, and Al2Me6), ωB97M-V is off by a mean of 5 kJ/mol (3.1%), and passes the marks that were set beforehand."], "members": [{"member": "Ti(OiPr)4", "note": "The dimer is bridged by 2 OiPr.", "ωB97M-V": 98.0, "PBE0-D3(BJ)": 80.3, "r²SCAN-D4": 80.8, "ωB97M(2)": 99.6}, {"member": "Zr(OiPr)4", "note": "The dimer is bridged by 2 OiPr.", "ωB97M-V": 164.3, "PBE0-D3(BJ)": 145.5, "r²SCAN-D4": 149.3, "ωB97M(2)": 159.8}, {"member": "Hf(OiPr)4", "note": "The dimer is bridged by 2 OiPr.", "ωB97M-V": 176.0, "PBE0-D3(BJ)": 151.3, "r²SCAN-D4": 151.9, "ωB97M(2)": 174.9}, {"member": "V(OiPr)4", "note": "The dimer is bridged by 2 OiPr. In ωB97M-V the broken-symmetry singlet (a mixture of spins, with ⟨S²⟩ = 1.01 in ωB97M-V) of [V(OiPr)4]2 is only 0 kJ/mol higher, which is too little to be sure of its spin.", "ωB97M-V": 110.4, "PBE0-D3(BJ)": 88.2, "r²SCAN-D4": 92.9, "ωB97M(2)": 109.8}, {"member": "Mo(OiPr)4", "note": "The dimer is bridged by 2 OiPr. The methods disagree on the spin of [Mo(OiPr)4]2: the broken-symmetry singlet (a mixture of spins, with ⟨S²⟩ = 1.15 in ωB97M-V) is lower in PBE0-D3(BJ) and r²SCAN-D4 and ωB97M(2). Every value is for the quintet. The methods disagree on the spin of Mo(OiPr)4: the singlet is lower in ωB97M(2). Every value is for the triplet.", "ωB97M-V": 204.6, "PBE0-D3(BJ)": 184.4, "r²SCAN-D4": 176.1, "ωB97M(2)": 205.0}, {"member": "Sn(OiPr)4", "note": "The dimer is bridged by 2 OiPr.", "ωB97M-V": 143.9, "PBE0-D3(BJ)": 127.7, "r²SCAN-D4": 135.2, "ωB97M(2)": 142.3}], "agreement": {"margin": 4.0, "all methods": {"on_each_member's_sign": {"agree": 6, "disagree": 0}, "on_each_pair's_order": {"agree": 14, "disagree": 0, "too_close_to_tell": 1}}, "PBE0-D3(BJ) against ωB97M-V": {"on_each_member's_sign": {"agree": 6, "disagree": 0}, "on_each_pair's_order": {"agree": 15, "disagree": 0}, "mean_difference": -20.0, "mean_absolute_difference_as_percent_of_the_mean_size": 13.4, "mean_absolute_difference_in_changes_between_members_as_percent_of_their_mean_size": 7.7}, "r²SCAN-D4 against ωB97M-V": {"on_each_member's_sign": {"agree": 6, "disagree": 0}, "on_each_pair's_order": {"agree": 14, "disagree": 0, "too_close_to_tell": 1}, "mean_difference": -18.5, "mean_absolute_difference_as_percent_of_the_mean_size": 12.4, "mean_absolute_difference_in_changes_between_members_as_percent_of_their_mean_size": 16.9}, "ωB97M(2) against ωB97M-V": {"on_each_member's_sign": {"agree": 6, "disagree": 0}, "on_each_pair's_order": {"agree": 15, "disagree": 0}, "mean_difference": -0.967, "mean_absolute_difference_as_percent_of_the_mean_size": 1.1, "mean_absolute_difference_in_changes_between_members_as_percent_of_their_mean_size": 4.9}}}]}